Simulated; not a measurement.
{"formula": "Sr12MgAg6", "space_group": "Im-3", "property": "relaxed structure and formation energy", "method": {"name": "r²SCAN", "program": "dft", "known_error": "On alloys and other crystals with few anions or none in our tests, it missed measured formation enthalpies by 0.05 eV per atom and volumes by 1.5% on average. Its competing phases and elements may have used any of our builds. Put on one zero, their energies agreed within 0.13 meV per atom in nine of ten, but about one magnetic run in fifty ended in another state."}, "notes": ["A learned potential took the relaxation's first steps, and DFT finished it. No distortion of lower symmetry was looked for, except any that an order of spins or orbitals brings, so the crystal may be unstable against one.", "The hull is built from a list of measured and predicted phases of these elements, in the same method. Most of those were relaxed by a learned potential and then loosely by DFT, which in a few left the potential's cell as it was.", "In our tests the cohesive energies of 22 transition metals missed by 0.4 eV per atom on average, and a compound carries its elements' errors in proportion.", "The states at the Fermi level are averaged over about 0.1 eV.", "The formation energy is relative to fcc Sr (ferromagnetic in r²SCAN, unlike the real metal; the moments lower that metal by about 8 meV per Sr atom), hcp Mg and fcc Ag.", "Our list of phases has no other structure of this formula, so none was compared.", "r²SCAN can give a metal moments that are too large, or that the real one lacks, and can choose the wrong order."], "values": {"formation_energy_eV_per_atom": -0.167, "energy_above_hull_meV_per_atom": 28, "cohesive_energy_eV_per_atom": 2.3, "band_gap_eV": 0.0, "states_at_fermi_level_per_eV_per_atom": 0.76, "unenhanced_sommerfeld_coefficient_mJ_per_K2_per_mol_of_atoms": 1.78, "density_g_per_cm3": 3.87, "volume_Å3_per_atom": 38.9, "magnetic_order": "ferromagnetic", "kind_of_order_is_decided_in_this_method": true, "net_moment_μB_per_formula_unit": 0.18, "dimensions_of_bonding": 3, "is_polar": false, "nearest_neighbours_Å": {"Ag–Ag": 2.79, "Sr–Ag": 3.18, "Sr–Mg": 4.01}, "neighbours": {"Sr": "3 Ag (1 at 3.18 and 2 at 3.36 Å), 1 Mg at 4.01 Å and 1 Sr at 4.12 Å", "Mg": "12 Sr at 4.01 Å [icosahedron]", "Ag": "1 Ag at 2.79 Å and 6 Sr (2 at 3.18 and 4 at 3.36 Å)"}, "lowest_mixture_of_other_formulas": [{"formula": "Sr5Ag2", "space_group": "C2/c", "share_of_atoms": 0.461, "formation_energy_eV_per_atom": -0.168, "structure_is_from": "Alexandria"}, {"formula": "Sr3Ag2", "space_group": "R-3", "share_of_atoms": 0.461, "formation_energy_eV_per_atom": -0.236, "structure_is_from": "the Materials Project"}, {"formula": "SrMg2", "space_group": "P6_3/mmc", "share_of_atoms": 0.079, "formation_energy_eV_per_atom": -0.111, "structure_is_from": "the Materials Project"}], "energy_above_that_mixture_meV_per_atom": 28}, "structure": {"cell": {"a": 11.391}, "sites": [["Sr", "24g", 0, 0.1808, 0.3022], ["Mg", "2a", 0, 0, 0], ["Ag", "12e", 0.1224, 0, 0.5]], "relaxed_in": "r²SCAN", "before_relaxation": {"source": "a calculated one from the Alexandria database", "space_group": "Im-3", "cell": {"a": 11.392}, "sites": [["Sr", "24g", 0, 0.1821, 0.2989], ["Mg", "2a", 0, 0, 0], ["Ag", "12e", 0.1235, 0, 0.5]]}}, "run_times": {"relaxation_and_ground_state": ["The learned potential PET-MAD, first guess at the structure, which DFT may not use (19 atoms): 18 s on 4 vCPUs (AMD EPYC).", "r²SCAN single point, 2 runs (19 atoms): 18 s (4×4×4 k-mesh, light settings) and 88 s (3×3×3 k-mesh, spin-polarised) on 4 vCPUs (Intel Xeon).", "r²SCAN single point, 3 runs (spin-polarised, light settings): from 38 s (19 atoms, 4×4×4 k-mesh) to 5.8 min (38 atoms, 32 k-points) on 16 vCPUs, summing to 7.4 min.", "r²SCAN relaxation, 4 runs (19 atoms): from 19 s (4×4×4 k-mesh, 4 steps) to 81 s (5×5×5 k-mesh, spin-polarised, 2 steps) on 16 vCPUs, summing to 2.5 min.", "r²SCAN single point with band energies (19 atoms, 5×5×5 k-mesh, bands at 23 k-points, spin-polarised): 68 s on 16 vCPUs (Intel Xeon).", "Together these used 3.1 vCPU-hours."]}}